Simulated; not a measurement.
{"material": "amorphous Al₁O₁.₂₉N₀.₁₄ on monolayer WSe₂", "family": "amorphous insulators on monolayer channels", "design": {"channel": "WSe2", "host": "Al", "guest": null, "share": 0.5, "nitrogen": 0.1}, "what": "band alignment of amorphous Al₁O₁.₂₉N₀.₁₄ and monolayer WSe₂, as the mean of 10 stacks", "method": "A stack is periodic, with one perfect trigonal prismatic sheet of 12 formula units between the two faces of a film of the insulator. The film was melted and quenched alone by the learned potential PET-MAD, with every mass set to 25 u, and four hydrogens on each face, which extra anions balance (two H₂O in an oxide). Restraints kept it within 21 Å, the anions apart, and each hydrogen on an anion near its face. That potential, with D3's dispersion, laid the sheet on the film and set the stack's height. Then r²SCAN+rVV10 relaxed its atoms for up to about eight steps at Γ, and r²SCAN at one other k-point lined up the sheet and the film's middle by the potentials at their atoms. The insulator's edges are medians over 6 cells of the glass alone, which PET-MAD quenched and r²SCAN relaxed. They are from PBE0 with 1/ε∞ of exact exchange, in one snapshot of PET-MAD's zero-point and 300 K vibrations. The sheet is cut from the 2H crystal, as r²SCAN+rVV10 relaxes that. Its edges are the free sheet's in HSE06, each moved as spin–orbit coupling moves r²SCAN's. The code is our DFT code, but for the crystal, the spin–orbit shifts and the glass's ε∞, which are VASP's. VASP is version 6.6.1, in our patched build r9 for the channel, and our patched build r10 for the permittivity. Stacks and cells of the glass are tested by their structures, with limits of our own, and those that fail are left out of the means. A stack fails if its film flew apart in the melt, if its film is polarised, if it holds a molecule of N₂, or if it partly crystallised. A cell of the glass fails for either of the last two reasons, and also counts as partly crystallised if neighbouring cations' bond-order vectors q₆ overlap by over 0.5 on average. One with a bond between two anions is also run in r²SCAN on 2×2×2 k-points, and fails unless it has a gap of at least 0.5 eV there. Any that fail several tests are counted under only one. The method's own check against measurements was made without these tests. A film counts as polarised if its ions' formal charges, such as −2 for O, add up to a dipole of over 15 e Å, or if its potential varies by over 1 eV with depth. That potential is r²SCAN's at the atoms, less the bulk glass's, averaged over each of six layers 3 Å deep, and without the part that the two surfaces share in the median of this design's films. PET-MAD gives forces in two ways, as the gradient of its energy and by a quicker direct prediction, which needn't agree with it. The glass alone was quenched with the gradient. The stacks, and the glasses in the method's own check against measurements, were quenched with the direct forces. The optical permittivity is from r²SCAN in VASP.", "check_against_measurements": {"summary": "This method failed its check, against 20 barriers for holes by photoemission on MoS₂ and WS₂ of one or more layers. A change of insulator was 1.31 eV off (root mean square), where 0.5 was allowed and predicting no change gives 1.28. The values were 1.0 eV off, and the worst, one each of TiO₂ and ZnO, 2.5 eV. Three changes of channel on silica were 0.95 eV off, against 0.57. Six conduction edges by internal photoemission were from 0.4 eV too low to 1.4 eV too high. These figures are from before hydrogen was tethered to the anions in the melt. The channel's gap, which the barrier for electrons subtracts, is unchecked, as are the density, the permittivity and the bonds.", "properties": {}}, "caveats": ["A stack has a gap if r²SCAN gives it over 0.3 eV at its one k-point. The others are averaged in, and the mean is unsound if they are the majority.", "By our own rule, a cell is partly crystallised if its cations' strongest Bragg peak is over half a perfect crystal's. Glassy ones have 0.15 to 0.4 of it, and some lie between.", "The hybrid's gaps of these glasses can miss those of real films by about 2 eV either way. Silica's is 9.9 eV against a measured 8.9 (Afanas'ev and Stesmans, 2000).", "The quick quench leaves defects in some films, such as molecules of water, or silicon with under four anions."], "caution": "Some of these results are doubtful; see the notes after them.", "percent_of_stacks_with_a_gap": 100.0, "channel_gap_ev": 1.763, "values": {"electron_barrier_ev": 1.308, "hole_barrier_ev": 3.526, "insulator_gap_ev": 6.596, "density_g_cm3": 3.122, "optical_permittivity": 2.936}, "standard_errors_of_sampling": {"electron_barrier_ev": 0.118, "hole_barrier_ev": 0.134, "insulator_gap_ev": 0.047, "density_g_cm3": 0.044, "optical_permittivity": 0.029}, "standard_deviation_between_stacks_ev": 0.361, "with_the_glass_edges_from": {"r2scan": {"electron_barrier_ev": 0.618, "hole_barrier_ev": 1.815}, "hse06": {"electron_barrier_ev": 0.806, "hole_barrier_ev": 2.597}, "dielectric_dependent_pbe0_at_rest": {"electron_barrier_ev": 1.432, "hole_barrier_ev": 3.59}}, "tests_of_the_structures": {"stacks": {"calculated": 16, "passed": 10, "polarised": 6}, "cells_of_the_glass": {"calculated": 6, "passed": 6}}, "estimate_for_four_sheets": {"how": "No such stack was calculated. Four free sheets' edges are placed by the potentials at their outermost sheet's atoms, in the monolayer's line-up. They are from a 6×6 k-mesh, which can widen the gap by about 0.1 eV.", "electron_barrier_ev": 1.424, "hole_barrier_ev": 3.583, "channel_gap_ev": 1.59}, "definitions": "The barrier for holes is the channel's valence edge less the insulator's, and that for electrons is the insulator's conduction edge less the channel's. By our own rule, the glass's valence edge passes over one filled level for every 20 anions, which in oxides usually puts it 0.2 to 0.7 eV under the highest, and with nitrogen can put it further. Its conduction edge passes over up to as many empty levels that are spread over fewer than ten atoms.", "notes_on_the_results": {"caveats": ["The barriers rest on the dipoles of the film's faces, which the potential and the assumed amount of hydrogen set, and the standard errors leave that out. The potential feels no long-range field, and nothing keeps a film unpolarised. So a stack's barriers are for the film's middle, between faces whose own can differ by up to 1 eV in the stacks that count. An insulator that is grown on a sheet may meet it quite differently, and its screening of the sheet's gap isn't included."]}, "run_times": ["r²SCAN and HSE06 on the channel in our DFT code, 2 runs (3 to 12 atoms): 24 to 45 s each on 16 vCPUs (AMD EPYC, Intel Xeon).", "melt and quench of the film with PET-MAD, 16 runs (160 atoms): 1,714 to 3,637 s each on 4 vCPUs (AMD EPYC).", "relaxation of the sheet on the film with PET-MAD and D3, 16 runs (196 atoms): 325 to 859 s each on 4 vCPUs (AMD EPYC, Intel Xeon).", "r²SCAN+rVV10 relaxation of the stack in our DFT code, 16 runs (196 atoms): 58 to 157 s each on 16 vCPUs (AMD EPYC, Intel Xeon).", "melt, quench and vibrations of the glass with PET-MAD, on its energy's gradient, 6 runs (124 atoms): 2,167 to 2,810 s each on 4 vCPUs (Intel Xeon).", "r²SCAN relaxation of the glass in our DFT code, 6 runs (124 atoms): 77 to 310 s each on 16 vCPUs (AMD EPYC).", "levels of the glass in our DFT code, once with HSE06 and twice with dielectric-dependent PBE0, 6 runs (124 atoms): 127 to 286 s each on 16 vCPUs (AMD EPYC, Intel Xeon)."]}